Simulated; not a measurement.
{"subject": "Diffusion of Pd in place of Cu, with one Cu vacancy, along the Σ5 (310)[001] symmetric tilt boundary of CuAl2 (θ phase)", "series": ["Vacancies, alone or with a guest, diffusing along the Σ5 (310)[001] symmetric tilt boundary of CuAl2 (θ phase), in which the moving element changes", "Diffusion of Pd in place of Cu, with one Cu vacancy, along grain boundaries of CuAl2 (θ phase), in which the boundary changes"], "method": "Plane-wave PAW r²SCAN, at a cutoff of 450 eV, with no spin–orbit coupling, zero-point energy, tunnelling or entropy. The periodic cell has 168 sites and one defect, 9.6 Å from its images. Its size is fixed, as are the atoms at its second boundary, 13.4 Å away. The perfect crystal's cell has 96 sites, and meshes that are about as dense. A learned potential proposed the defect's forms and the hops between them, some of several atoms at once, within about 4.5 Å of the boundary. An optimiser of ours then relaxed on r²SCAN's forces the forms that might be lowest, and the forms and saddles of the lowest routes, aiming at 0.03 eV/Å, on 4 k-points and with a Gaussian smearing of 0.25 eV. Those runs had no spin. It passed by those of the host's hops that the potential, corrected by the case's DFT results, put about 0.3 eV or more under their route's top. Hops in which atoms pass from site to site in a ring round the cell, or that take an antisite about half its width from the rest of the defect, were left out. Each relaxed hop was traced from end to end, in steps that move no atom by more than about 1 Å, so a short one may have no points but its ends and its top. No frequencies were calculated. Each energy is a single point on 23 k-points, with a search for lower electronic states, extrapolated from a smearing of 0.15 eV. There the program solves a few k-points and interpolates to the rest, and the search's trials take a coarser mesh. The other methods are such single points on r²SCAN's deciding structures, on 23 k-points, scaled to their own volume of CuAl2: PBEsol (360 eV, lengths × 1.0011) and RPBE (360 eV, lengths × 1.0199). Lengths, charges and moments are r²SCAN's. A route is a chain of hops that carries Pd on without end, at least partly along the named direction, and its migration barrier is its highest point over that defect's lowest form. A guest and its vacancy or extra atom travel together, within about half the cell's width, so routes on which they part are left out. Of the host's atoms only Cu was sent from site to site, so forms and routes with antisites weren't sought, though any that turned up count. They could raise or lower the barrier. Each migration barrier counts from the lowest state in its own cell, so where the boundary binds the mover it can have a higher one than the crystal and still carry more.", "known_errors": "In random cases without a gap, a second search, twice as hard and on another potential, changed the easiest direction's value by 0.03 eV on average (2% of the mean value), and by over 0.1 eV in 4 of 32, and the other direction's by 0.02 eV on average (1% of the mean value), and by over 0.1 eV in 3 of 32. In tests, mostly of metals' grain boundaries, a new search in a cell of about twice the area changed the easiest direction's value by 0.15 eV on average (8% of the mean value), and by over 0.1 eV in 7 of 12, and the other direction's by 0.13 eV on average (6% of the mean value), and by over 0.1 eV in 3 of 11. One ordered boundary or interface at 0 K isn't a real one, which is more disordered and has many routes. ", "lab_check": "Too few measurements could be compared to pass or fail our migration barriers in conducting compounds. The mean error of r²SCAN was 1.56 eV for 3 loosely measured activation energies of guests in films of TiN (205% of their size, with all of ours too high). Such measurements disagree widely, and a film may have open gaps between its grains.", "clean_boundary": {"method": "r²SCAN", "crystal": "θ phase", "sigma": 5, "disorientation_deg": 36.87, "energy_J_m2": 0.273, "excess_volume_A": 0.07, "work_of_separation_J_m2": 2.49, "roomiest_hole_radius_A": 1.96, "roomiest_hole_radius_in_the_bulk_A": 1.85, "repeat_in_coincidence_cells": 1, "found_by": "A search of 829 trials on interatomic potentials, ranked by the learned PET-MAD, varied the grains' slide, the boundary's number of atoms and its repeat, at the crystal's composition. r²SCAN relaxed the lowest candidates, and this is the lowest of those that ended soundly, or the simplest that ties with it."}, "doubts": ["At the boundary a lone Cu vacancy's lowest route passes through antisites in r²SCAN. Those weren't sought systematically beside the guest, so the guest's barrier may be too high, and its values don't compare with that vacancy's.", "Some of these results are doubtful; see the notes after them."], "in_the_perfect_crystal": [{"defect": "Pd in place of Cu, with one Cu vacancy", "searched": {"PET-MAD": {"starts": 111, "forms": 52, "paths": 247}, "r²SCAN": {"forms": 6, "paths": 4, "further_tops_looked_at": 3}}, "forms": [{"form": "A", "Pd": {"neighbours_A": {"Al": [2.52, 2.52, 2.52, 2.53, 2.6, 2.6, 2.61, 2.61], "Cu": [2.57]}, "next_atom_beyond_those_A": 4.1, "Voronoi_volume_A3": 13.9, "from_the_nearest_Cu_site_A": 0.12, "Bader_charge_e": -3.35}, "emptiest_Cu_site_before_it_was_emptied": {"neighbours_A": {"Cu": [2.4, 2.4], "Al": [2.56, 2.56, 2.56, 2.56, 2.56, 2.56, 2.56, 2.56]}, "next_atom_beyond_those_A": 4.24, "Voronoi_volume_A3": 12.1}, "nearest_atom_to_that_site_now_A": 2.28, "Pd_to_that_A": 2.28, "over_the_lowest_form_eV": {"r²SCAN": 0.0}}, {"form": "B", "Pd": {"neighbours_A": {"Al": [2.57, 2.57, 2.57, 2.57, 2.57, 2.57, 2.57, 2.57], "Cu": [2.57, 2.58]}, "next_atom_beyond_those_A": 4.23, "Voronoi_volume_A3": 12.7, "from_the_nearest_Cu_site_A": 0.0, "Bader_charge_e": -3.25}, "emptiest_Cu_site_before_it_was_emptied": {"neighbours_A": {"Cu": [2.4, 2.4], "Al": [2.56, 2.56, 2.56, 2.56, 2.56, 2.56, 2.56, 2.56]}, "next_atom_beyond_those_A": 4.24, "Voronoi_volume_A3": 12.1}, "nearest_atom_to_that_site_now_A": 2.22, "Pd_to_that_A": 4.8, "over_the_lowest_form_eV": {"r²SCAN": 0.07}}, {"form": "C", "Pd": {"neighbours_A": {"Cu": [2.47, 2.47], "Al": [2.58, 2.58, 2.58, 2.58, 2.58, 2.58, 2.58, 2.62]}, "next_atom_beyond_those_A": 4.24, "Voronoi_volume_A3": 12.7, "from_the_nearest_Cu_site_A": 0.0, "Bader_charge_e": -3.09}, "emptiest_Cu_site_before_it_was_emptied": {"neighbours_A": {"Cu": [2.4, 2.4], "Al": [2.56, 2.56, 2.56, 2.56, 2.56, 2.56, 2.56, 2.56]}, "next_atom_beyond_those_A": 4.24, "Voronoi_volume_A3": 12.1}, "nearest_atom_to_that_site_now_A": 2.33, "Pd_to_that_A": 4.88, "over_the_lowest_form_eV": {"r²SCAN": 0.16}}, {"form": "D", "Pd": {"neighbours_A": {"Al": [2.52, 2.54, 2.55, 2.58, 2.6, 2.61, 2.61, 2.63], "Cu": [2.59, 2.64]}, "next_atom_beyond_those_A": 4.07, "Voronoi_volume_A3": 13.0, "from_the_nearest_Cu_site_A": 0.12}, "antisites": ["Al on Cu, 2.6 Å from the empty site", "Cu on Al, 2.9 Å from the empty site"], "atoms_between_sites": ["Al"], "element_of_the_empty_site": "Al", "emptiest_Cu_site_before_it_was_emptied": {"neighbours_A": {"Cu": [2.4, 2.4], "Al": [2.56, 2.56, 2.56, 2.56, 2.56, 2.56, 2.56, 2.56]}, "next_atom_beyond_those_A": 4.24, "Voronoi_volume_A3": 12.1}, "nearest_atom_to_that_site_now_A": 0.53, "Pd_to_that_A": 4.83, "host_atoms_well_off_their_sites": 3, "over_the_lowest_form_eV": {"r²SCAN": 1.03}}], "main_hops": [{"hop": 1, "between_forms": ["A", "A"], "atoms_that_move_A": [["Pd", 2.15]], "Pd_at_the_top": {"neighbours_A": {"Al": [2.48, 2.48, 2.48, 2.49]}, "next_atom_beyond_those_A": 3.1, "Voronoi_volume_A3": 16.0, "Bader_charge_e": -2.24}, "top_over_its_two_ends_eV": {"r²SCAN": [0.89, 0.89]}, "top_over_the_lowest_form_eV": {"r²SCAN": 0.89}}, {"hop": 2, "between_forms": ["one that isn't listed", "one that isn't listed"], "atoms_that_move_A": [["Cu", 2.27]], "Cu_at_the_top": {"neighbours_A": {"Cu": [2.4, 2.89], "Al": [2.44, 2.45, 2.59, 2.65, 2.66]}, "next_atom_beyond_those_A": 3.14, "Voronoi_volume_A3": 16.4}, "top_over_the_lowest_form_eV": {"r²SCAN": 1.41}}, {"hop": 3, "between_forms": ["D", "C"], "atoms_that_move_A": [["Cu", 3.08], ["Al", 2.08], ["Al", 1.83]], "Cu_at_the_top": {"neighbours_A": {"Al": [2.39, 2.41, 2.64, 2.66, 2.73], "Pd": [2.51], "Cu": [2.7]}, "next_atom_beyond_those_A": 3.18, "Voronoi_volume_A3": 16.4}, "top_over_its_two_ends_eV": {"r²SCAN": [0.46, 1.33]}, "top_over_the_lowest_form_eV": {"r²SCAN": 1.49}}], "lowest_route_in_any_direction": {"hops_in_a_repeat": 22, "repeat_A": 4.8, "highest_hop": 3, "migration_barrier_eV": {"r²SCAN": 1.49, "PBEsol": 1.52, "RPBE": 1.27}}}], "at_the_boundary": [{"defect": "Pd in place of Cu, with one Cu vacancy", "searched": {"PET-MAD": {"starts": 496, "forms": 324, "paths": 521}, "r²SCAN": {"forms": 52, "paths": 23, "further_tops_looked_at": 22}}, "forms": [{"form": "A", "Pd": {"height_A": 1.85, "neighbours_A": {"Al": [2.47, 2.53, 2.53, 2.6, 2.62, 2.62, 2.69, 2.76], "Cu": [2.69]}, "next_atom_beyond_those_A": 3.5, "Voronoi_volume_A3": 14.8, "from_the_nearest_Cu_site_A": 0.29, "Bader_charge_e": -2.96}, "emptiest_Cu_site_before_it_was_emptied": {"height_A": 1.99, "neighbours_A": {"Cu": [2.35, 2.45], "Al": [2.38, 2.52, 2.53, 2.54, 2.54, 2.56, 2.67, 2.83]}, "next_atom_beyond_those_A": 3.97, "Voronoi_volume_A3": 12.3}, "nearest_atom_to_that_site_now_A": 2.04, "Pd_to_that_A": 2.11, "over_the_lowest_form_eV": {"r²SCAN": 0.0}}, {"form": "B", "Pd": {"height_A": 1.84, "neighbours_A": {"Al": [2.48, 2.51, 2.55, 2.56, 2.59, 2.59, 2.67, 2.71, 2.96], "Cu": [2.63]}, "next_atom_beyond_those_A": 3.83, "Voronoi_volume_A3": 13.7, "from_the_nearest_Cu_site_A": 0.22, "Bader_charge_e": -3.18}, "emptiest_Cu_site_before_it_was_emptied": {"height_A": 1.99, "neighbours_A": {"Cu": [2.35, 2.45], "Al": [2.38, 2.52, 2.53, 2.54, 2.54, 2.56, 2.67, 2.83]}, "next_atom_beyond_those_A": 3.97, "Voronoi_volume_A3": 12.3}, "nearest_atom_to_that_site_now_A": 0.8, "Pd_to_that_A": 2.19, "host_atoms_well_off_their_sites": 1, "over_the_lowest_form_eV": {"r²SCAN": 0.07}}, {"form": "C", "Pd": {"height_A": 1.83, "neighbours_A": {"Cu": [2.44, 2.51], "Al": [2.54, 2.54, 2.56, 2.6, 2.63, 2.63, 2.66, 2.67]}, "next_atom_beyond_those_A": 3.88, "Voronoi_volume_A3": 13.0, "from_the_nearest_Cu_site_A": 0.16, "Bader_charge_e": -2.95}, "emptiest_Cu_site_before_it_was_emptied": {"height_A": 1.99, "neighbours_A": {"Cu": [2.35, 2.45], "Al": [2.38, 2.52, 2.53, 2.54, 2.54, 2.56, 2.67, 2.83]}, "next_atom_beyond_those_A": 3.97, "Voronoi_volume_A3": 12.3}, "nearest_atom_to_that_site_now_A": 2.01, "Pd_to_that_A": 4.52, "over_the_lowest_form_eV": {"r²SCAN": 0.17}}, {"form": "D", "Pd": {"height_A": 1.92, "neighbours_A": {"Al": [2.43, 2.56, 2.58, 2.58, 2.58, 2.58, 2.66, 2.75], "Cu": [2.44, 2.51]}, "next_atom_beyond_those_A": 4.09, "Voronoi_volume_A3": 12.7, "from_the_nearest_Cu_site_A": 0.09, "Bader_charge_e": -3.12}, "emptiest_Cu_site_before_it_was_emptied": {"height_A": 1.99, "neighbours_A": {"Cu": [2.35, 2.45], "Al": [2.38, 2.52, 2.53, 2.54, 2.54, 2.56, 2.67, 2.83]}, "next_atom_beyond_those_A": 3.97, "Voronoi_volume_A3": 12.3}, "nearest_atom_to_that_site_now_A": 2.03, "Pd_to_that_A": 3.91, "over_the_lowest_form_eV": {"r²SCAN": 0.24}}, {"form": "E", "Pd": {"height_A": 3.76, "neighbours_A": {"Cu": [2.47, 2.49], "Al": [2.55, 2.58, 2.58, 2.58, 2.59, 2.6, 2.61, 2.61]}, "next_atom_beyond_those_A": 3.95, "Voronoi_volume_A3": 12.7, "from_the_nearest_Cu_site_A": 0.05, "Bader_charge_e": -3.07}, "emptiest_Cu_site_before_it_was_emptied": {"height_A": 0.0, "neighbours_A": {"Cu": [2.39, 2.41], "Al": [2.53, 2.53, 2.54, 2.57, 2.57, 2.6, 2.6, 2.63]}, "next_atom_beyond_those_A": 4.19, "Voronoi_volume_A3": 12.3}, "nearest_atom_to_that_site_now_A": 2.26, "Pd_to_that_A": 4.24, "over_the_lowest_form_eV": {"r²SCAN": 0.46}}, {"form": "F", "Pd": {"height_A": 1.46, "neighbours_A": {"Al": [2.43, 2.47, 2.48, 2.51, 2.68, 2.78, 2.93, 3.16, 3.16], "Cu": [2.64, 2.96, 3.14]}, "next_atom_beyond_those_A": 3.85, "Voronoi_volume_A3": 14.5, "from_the_nearest_Cu_site_A": 2.47}, "emptiest_Cu_site_before_it_was_emptied": {"height_A": 1.99, "neighbours_A": {"Cu": [2.35, 2.45], "Al": [2.38, 2.52, 2.53, 2.54, 2.54, 2.56, 2.67, 2.83]}, "next_atom_beyond_those_A": 3.97, "Voronoi_volume_A3": 12.3}, "nearest_atom_to_that_site_now_A": 2.32, "Pd_to_that_A": 4.21, "host_atoms_well_off_their_sites": 1, "over_the_lowest_form_eV": {"r²SCAN": 0.8}}, {"form": "G", "Pd": {"height_A": 1.73, "neighbours_A": {"Al": [2.52, 2.53, 2.56, 2.57, 2.61, 2.68, 3.02], "Cu": [2.6, 2.65]}, "next_atom_beyond_those_A": 3.43, "Voronoi_volume_A3": 15.0, "from_the_nearest_Cu_site_A": 2.29}, "emptiest_Cu_site_before_it_was_emptied": {"height_A": 3.79, "neighbours_A": {"Cu": [2.39, 2.41], "Al": [2.52, 2.55, 2.56, 2.56, 2.56, 2.57, 2.57, 2.58]}, "next_atom_beyond_those_A": 3.99, "Voronoi_volume_A3": 12.2}, "nearest_atom_to_that_site_now_A": 2.33, "Pd_to_that_A": 2.55, "host_atoms_well_off_their_sites": 2, "over_the_lowest_form_eV": {"r²SCAN": 1.39}}], "main_hops": [{"hop": 1, "between_forms": ["F", "D"], "atoms_that_move_A": [["Pd", 2.41], ["Al", 1.05]], "Pd_at_the_top": {"height_A": 1.28, "neighbours_A": {"Al": [2.4, 2.42, 2.46, 2.55, 2.78, 2.82], "Cu": [2.46]}, "next_atom_beyond_those_A": 3.08, "Voronoi_volume_A3": 15.1}, "top_over_its_two_ends_eV": {"r²SCAN": [0.47, 1.03]}, "top_over_the_lowest_form_eV": {"r²SCAN": 1.26}}, {"hop": 2, "between_forms": ["one that isn't listed", "one that isn't listed"], "atoms_that_move_A": [["Al", 2.14], ["Al", 1.2], ["Al", 1.13]], "Al_at_the_top": {"height_A": 2.18, "neighbours_A": {"Pd": [2.36], "Al": [2.48, 2.51, 2.66, 2.96, 2.96, 2.98, 3.01, 3.06, 3.08]}, "next_atom_beyond_those_A": 3.44, "Voronoi_volume_A3": 16.3}, "top_over_the_lowest_form_eV": {"r²SCAN": 1.3}}, {"hop": 3, "between_forms": ["one that isn't listed", "one that isn't listed"], "atoms_that_move_A": [["Cu", 2.2]], "Cu_at_the_top": {"height_A": 1.76, "neighbours_A": {"Al": [2.41, 2.42, 2.5, 2.56, 2.65, 2.77, 2.77, 2.92]}, "next_atom_beyond_those_A": 3.3, "Voronoi_volume_A3": 15.1}, "top_over_the_lowest_form_eV": {"r²SCAN": 1.31}}, {"hop": 4, "between_forms": ["D", "C"], "atoms_that_move_A": [["Cu", 2.44]], "Cu_at_the_top": {"height_A": 2.46, "neighbours_A": {"Al": [2.29, 2.31, 2.38, 2.41, 2.75, 2.77, 2.96, 2.99]}, "next_atom_beyond_those_A": 3.42, "Voronoi_volume_A3": 14.8}, "top_over_its_two_ends_eV": {"r²SCAN": [1.09, 1.16]}, "top_over_the_lowest_form_eV": {"r²SCAN": 1.33}}, {"hop": 5, "between_forms": ["one that isn't listed", "one that isn't listed"], "atoms_that_move_A": [["Cu", 2.44]], "Cu_at_the_top": {"height_A": 2.45, "neighbours_A": {"Al": [2.29, 2.31, 2.38, 2.41]}, "next_atom_beyond_those_A": 2.75, "Voronoi_volume_A3": 14.8}, "top_over_the_lowest_form_eV": {"r²SCAN": 1.33}}, {"hop": 6, "between_forms": ["one that isn't listed", "one that isn't listed"], "atoms_that_move_A": [["Cu", 2.69], ["Al", 1.78], ["Al", 1.13]], "Cu_at_the_top": {"height_A": 2.39, "neighbours_A": {"Al": [2.32, 2.43, 2.55, 2.58, 2.6], "Pd": [2.53]}, "next_atom_beyond_those_A": 2.96, "Voronoi_volume_A3": 15.9}, "top_over_the_lowest_form_eV": {"r²SCAN": 2.04}}, {"hop": 7, "between_forms": ["one that isn't listed", "one that isn't listed"], "atoms_that_move_A": [["Pd", 2.91], ["Al", 0.83]], "Pd_at_the_top": {"height_A": 2.3, "neighbours_A": {"Al": [2.4, 2.45, 2.48, 2.59, 2.72, 2.83], "Cu": [2.75, 3.03]}, "next_atom_beyond_those_A": 3.16, "Voronoi_volume_A3": 16.3}, "top_over_the_lowest_form_eV": {"r²SCAN": 2.1}}, {"hop": 8, "between_forms": ["one that isn't listed", "one that isn't listed"], "atoms_that_move_A": [["Cu", 2.99]], "Cu_at_the_top": {"height_A": 2.43, "neighbours_A": {"Al": [2.22, 2.25, 2.32, 2.63, 2.74], "Cu": [2.46]}, "next_atom_beyond_those_A": 3.07, "Voronoi_volume_A3": 14.6}, "top_over_the_lowest_form_eV": {"r²SCAN": 2.11}}, {"hop": 9, "between_forms": ["G", "E"], "atoms_that_move_A": [["Pd", 2.5], ["Al", 1.81], ["Al", 1.13]], "Pd_at_the_top": {"height_A": 2.58, "neighbours_A": {"Al": [2.4, 2.49, 2.55, 2.57, 2.69], "Cu": [2.57, 2.87]}, "next_atom_beyond_those_A": 3.19, "Voronoi_volume_A3": 16.2}, "top_over_its_two_ends_eV": {"r²SCAN": [0.77, 1.69]}, "top_over_the_lowest_form_eV": {"r²SCAN": 2.15}}], "lowest_route_along_[001]": {"hops_in_a_repeat": 15, "repeat_A": {"[001]": 4.8, "[1-30]": 0.0}, "highest_hop": 5, "migration_barrier_eV": {"r²SCAN": 1.33, "PBEsol": 1.22, "RPBE": 1.05}}, "lowest_route_along_[1-30]": {"hops_in_a_repeat": 26, "repeat_A": {"[001]": 2.4, "[1-30]": 9.49}, "highest_hop": 9, "migration_barrier_eV": {"r²SCAN": 2.15, "PBEsol": 2.25, "RPBE": 1.89}}}], "result": {"in the perfect crystal": {"migration_barrier_eV": {"r²SCAN": 1.49, "PBEsol": 1.52, "RPBE": 1.27}}, "along [001]": {"migration_barrier_eV": {"r²SCAN": 1.33, "PBEsol": 1.22, "RPBE": 1.05}}, "along [1-30]": {"migration_barrier_eV": {"r²SCAN": 2.15, "PBEsol": 2.25, "RPBE": 1.89}}, "segregation_energy_eV_negative_if_bound": {"r²SCAN": -0.33, "PBEsol": -0.33, "RPBE": -0.31}, "easiest_top_over_the_lowest_state_in_the_perfect_crystal_eV": {"r²SCAN": 1.0, "PBEsol": 0.89, "RPBE": 0.74}, "easiest_direction_less_the_perfect_crystal_eV": {"r²SCAN": -0.16, "PBEsol": -0.3, "RPBE": -0.22}, "agreement": "The methods agree on the sign. In r²SCAN, PBEsol and RPBE the migration barrier is lower along the boundary. They span 0.14 eV, or 47% of the largest.", "with_the_segregation_energy_counted": {"about": "That difference plus the segregation energy is the change in the activation energy of the flux that this defect carries, while it's dilute and in equilibrium with the perfect crystal. A strongly bound one soon fills its sites, and then gains less. Another defect may carry more.", "easiest_direction_less_the_perfect_crystal_eV": {"r²SCAN": -0.49, "PBEsol": -0.62, "RPBE": -0.53}, "agreement": "The methods agree on the sign. In r²SCAN, PBEsol and RPBE that flux has a lower activation energy along the boundary. They span 0.13 eV, or 21% of the largest."}, "log10_rates": {"about": "The common logarithm of (kT/h) exp(−E/kT), per second, with that migration barrier as E. The prefactor is assumed, and entropies and correlation are left out, so it may be off by a few powers of ten. It's for a defect that is already there.", "at_100_C": {"easiest direction": {"r²SCAN": -5.1, "PBEsol": -3.6, "RPBE": -1.3, "spread": 3.8}, "perfect crystal": {"r²SCAN": -7.2, "PBEsol": -7.6, "RPBE": -4.3, "spread": 3.3}}, "at_400_C": {"easiest direction": {"r²SCAN": 3.2, "PBEsol": 4.0, "RPBE": 5.3, "spread": 2.1}, "perfect crystal": {"r²SCAN": 2.0, "PBEsol": 1.8, "RPBE": 3.6, "spread": 1.8}}}}, "structures": {"of": "Pd in place of Cu, with one Cu vacancy, at the boundary, relaxed in r²SCAN", "cell_A": [[9.5995, 0.0, 0.0], [-2.3999, 9.4891, 0.0], [0.0, 0.0, 26.7024]], "boundary_at_z_A": 13.35, "symbols": "Al Al Al Al Al Al Al Al Al Al Al Al Al Al Al Al Cu Cu Cu Cu Cu Cu Cu Cu Cu Cu Cu Cu Al Al Al Al Al Al Al Al Al Al Al Al Al Al Al Al Al Al Al Al Al Al Al Al Al Al Al Al Al Al Al Al Al Al Al Al Al Al Al Al Al Al Al Al Al Al Al Al Al Al Al Al Al Al Al Al Al Al Al Al Al Al Al Al Al Al Al Al Al Al Al Al Al Al Al Al Al Al Al Al Al Al Al Al Al Al Al Al Al Al Al Al Al Al Al Al Cu Cu Cu Cu Cu Cu Cu Cu Cu Cu Cu Cu Cu Cu Cu Cu Cu Cu Cu Cu Cu Cu Cu Cu Cu Cu Cu Cu Cu Cu Cu Cu Cu Cu Cu Cu Cu Cu Cu Cu Cu Cu Pd", "lowest_form_A": [[4.8, 6.38, 0.0], [4.8, 3.39, 0.0], [2.4, 5.23, 0.0], [2.4, 8.3, 0.0], [4.8, 8.8, 1.51], [2.4, 2.55, 1.64], [2.4, 2.55, 25.06], [4.8, 8.8, 25.19], [9.6, 6.38, 0.0], [9.6, 3.39, 0.0], [7.2, 5.23, 0.0], [7.2, 8.3, 0.0], [9.6, 8.8, 1.51], [7.2, 2.55, 1.64], [7.2, 2.55, 25.06], [9.6, 8.8, 25.19], [1.2, 1.06, 0.0], [3.6, 1.06, 0.0], [5.97, 4.74, 1.99], [3.63, 4.74, 1.99], [3.63, 4.74, 24.72], [5.97, 4.74, 24.72], [6.0, 1.06, 0.0], [8.4, 1.06, 0.0], [10.77, 4.74, 1.99], [8.43, 4.74, 1.99], [8.43, 4.74, 24.72], [10.77, 4.74, 24.72], [4.8, 0.73, 2.25], [2.39, 6.95, 2.28], [4.79, 3.12, 3.52], [4.79, 6.3, 3.62], [2.38, 1.31, 4.08], [2.39, 4.49, 4.22], [2.37, 6.93, 5.39], [4.78, 0.59, 5.47], [4.76, 5.08, 6.01], [4.76, 8.28, 6.06], [2.36, 1.2, 7.31], [2.37, 4.41, 7.34], [2.35, 8.87, 7.9], [4.75, 2.56, 8.0], [4.71, 4.99, 9.21], [4.74, 8.15, 9.32], [2.33, 3.18, 9.73], [2.31, 6.32, 9.86], [4.72, 2.53, 11.06], [2.4, 8.74, 11.12], [4.72, 6.88, 11.74], [2.41, 0.67, 11.83], [2.41, 3.05, 13.53], [2.46, 6.17, 13.46], [4.85, 4.13, 13.37], [4.82, 1.19, 13.36], [2.4, 0.64, 14.88], [4.83, 6.95, 15.0], [2.41, 8.77, 15.6], [4.81, 2.55, 15.65], [2.42, 6.37, 16.86], [2.4, 3.18, 16.95], [4.8, 8.19, 17.43], [4.82, 4.99, 17.57], [4.81, 2.56, 18.73], [2.41, 8.89, 18.81], [2.41, 4.41, 19.34], [2.41, 1.2, 19.4], [4.81, 8.29, 20.64], [4.81, 5.08, 20.69], [4.81, 0.6, 21.23], [2.41, 6.94, 21.32], [2.41, 4.5, 22.48], [2.41, 1.31, 22.62], [4.81, 6.3, 23.08], [4.81, 3.12, 23.18], [2.4, 6.95, 24.43], [4.8, 0.73, 24.46], [9.6, 0.73, 2.25], [7.19, 6.95, 2.28], [9.59, 3.12, 3.52], [9.59, 6.3, 3.63], [7.18, 1.31, 4.08], [7.19, 4.49, 4.22], [7.17, 6.93, 5.38], [9.58, 0.6, 5.47], [9.56, 5.07, 6.01], [9.57, 8.29, 6.06], [7.16, 1.19, 7.31], [7.17, 4.41, 7.37], [7.14, 8.89, 7.9], [9.56, 2.55, 7.99], [9.54, 5.0, 9.16], [9.55, 8.16, 9.28], [7.15, 3.18, 9.74], [7.14, 6.36, 9.84], [9.55, 2.59, 11.07], [7.19, 8.74, 11.1], [9.64, 6.9, 11.71], [7.21, 0.72, 11.85], [7.39, 3.18, 13.31], [7.2, 6.1, 13.33], [9.84, 4.5, 13.13], [9.64, 1.17, 13.32], [7.23, 0.71, 14.86], [9.6, 6.92, 14.97], [7.19, 8.77, 15.58], [9.62, 2.53, 15.56], [7.23, 6.36, 16.84], [7.24, 3.2, 16.94], [9.61, 8.18, 17.42], [9.61, 4.99, 17.52], [9.61, 2.56, 18.72], [7.21, 8.9, 18.81], [7.21, 4.41, 19.34], [7.21, 1.2, 19.4], [9.61, 8.28, 20.64], [9.61, 5.08, 20.69], [9.61, 0.6, 21.23], [7.21, 6.94, 21.31], [7.21, 4.5, 22.48], [7.21, 1.31, 22.62], [9.6, 6.3, 23.08], [9.6, 3.12, 23.18], [7.2, 6.95, 24.43], [9.6, 0.73, 24.45], [5.98, 8.56, 3.8], [3.59, 8.56, 3.79], [1.18, 2.83, 5.74], [3.58, 2.82, 5.74], [3.55, 6.65, 7.64], [5.94, 6.64, 7.63], [3.56, 0.88, 9.56], [1.16, 0.94, 9.58], [6.01, 8.42, 13.33], [3.62, 8.48, 13.36], [1.25, 4.73, 15.31], [3.62, 4.76, 15.36], [1.21, 0.92, 17.14], [3.6, 0.92, 17.14], [6.01, 6.66, 19.07], [3.61, 6.66, 19.08], [3.61, 2.83, 20.96], [1.21, 2.83, 20.96], [3.61, 8.57, 22.91], [6.0, 8.56, 22.91], [10.78, 8.56, 3.8], [8.39, 8.56, 3.79], [5.98, 2.83, 5.75], [8.37, 2.82, 5.74], [8.34, 6.66, 7.61], [10.75, 6.64, 7.63], [8.35, 0.91, 9.57], [5.96, 0.92, 9.57], [8.38, 4.76, 11.34], [6.01, 4.72, 11.38], [10.81, 8.44, 13.35], [8.4, 8.42, 13.34], [6.06, 4.75, 15.33], [8.41, 4.71, 15.22], [6.02, 0.94, 17.14], [8.4, 0.93, 17.13], [10.81, 6.65, 19.07], [8.41, 6.65, 19.07], [8.41, 2.84, 20.96], [6.01, 2.84, 20.96], [8.41, 8.56, 22.91], [10.8, 8.56, 22.91], [3.33, 4.68, 11.5]], "top_of_the_easiest_route_A": [[4.8, 6.38, 0.0], [4.8, 3.39, 0.0], [2.4, 5.23, 0.0], [2.4, 8.3, 0.0], [4.8, 8.8, 1.51], [2.4, 2.55, 1.64], [2.4, 2.55, 25.06], [4.8, 8.8, 25.19], [9.6, 6.38, 0.0], [9.6, 3.39, 0.0], [7.2, 5.23, 0.0], [7.2, 8.3, 0.0], [9.6, 8.8, 1.51], [7.2, 2.55, 1.64], [7.2, 2.55, 25.06], [9.6, 8.8, 25.19], [1.2, 1.06, 0.0], [3.6, 1.06, 0.0], [5.97, 4.74, 1.99], [3.63, 4.74, 1.99], [3.63, 4.74, 24.72], [5.97, 4.74, 24.72], [6.0, 1.06, 0.0], [8.4, 1.06, 0.0], [10.77, 4.74, 1.99], [8.43, 4.74, 1.99], [8.43, 4.74, 24.72], [10.77, 4.74, 24.72], [4.8, 0.73, 2.24], [2.4, 6.95, 2.27], [4.79, 3.11, 3.51], [4.8, 6.3, 3.62], [2.4, 1.3, 4.08], [2.4, 4.49, 4.21], [2.39, 6.93, 5.38], [4.79, 0.59, 5.46], [4.78, 5.07, 6.0], [4.79, 8.28, 6.04], [2.38, 1.18, 7.29], [2.38, 4.4, 7.35], [2.38, 8.88, 7.88], [4.78, 2.52, 7.96], [4.78, 4.97, 9.08], [4.78, 8.16, 9.27], [2.38, 3.17, 9.73], [2.39, 6.38, 9.85], [4.78, 2.5, 11.1], [2.37, 8.77, 11.11], [4.77, 6.94, 11.71], [2.37, 0.68, 11.82], [2.35, 3.1, 13.26], [2.41, 6.13, 13.32], [4.76, 4.3, 13.38], [4.77, 1.2, 13.42], [2.36, 0.71, 14.85], [4.77, 6.84, 14.95], [2.36, 8.68, 15.63], [4.79, 2.63, 15.67], [2.13, 6.17, 16.83], [2.26, 3.23, 16.93], [4.78, 8.14, 17.34], [4.78, 5.04, 17.42], [4.8, 2.62, 18.66], [2.41, 8.9, 18.8], [2.43, 4.42, 19.36], [2.44, 1.19, 19.39], [4.79, 8.28, 20.63], [4.79, 5.11, 20.68], [4.8, 0.6, 21.24], [2.41, 6.95, 21.33], [2.41, 4.5, 22.49], [2.41, 1.31, 22.62], [4.8, 6.3, 23.08], [4.8, 3.12, 23.17], [2.42, 6.95, 24.43], [4.81, 0.74, 24.45], [9.6, 0.73, 2.24], [7.2, 6.94, 2.27], [9.59, 3.11, 3.52], [9.6, 6.3, 3.62], [7.2, 1.3, 4.08], [7.2, 4.49, 4.21], [7.19, 6.93, 5.38], [9.59, 0.59, 5.46], [9.59, 5.07, 6.0], [9.59, 8.27, 6.05], [7.19, 1.18, 7.28], [7.18, 4.4, 7.35], [7.19, 8.87, 7.87], [9.59, 2.55, 7.98], [9.57, 4.98, 9.18], [9.58, 8.16, 9.28], [7.17, 3.15, 9.74], [7.18, 6.34, 9.82], [9.55, 2.52, 11.08], [7.17, 8.73, 11.08], [9.55, 6.93, 11.73], [7.17, 0.65, 11.8], [7.14, 3.07, 13.19], [7.12, 6.12, 13.3], [9.48, 4.4, 13.53], [9.56, 1.14, 13.29], [7.19, 0.71, 14.84], [9.57, 7.01, 14.93], [7.19, 8.68, 15.6], [9.59, 2.41, 15.53], [7.41, 6.19, 16.84], [7.32, 3.24, 16.92], [9.59, 8.18, 17.46], [9.58, 4.84, 18.09], [9.59, 2.32, 18.81], [7.16, 8.88, 18.8], [7.15, 4.41, 19.36], [7.14, 1.19, 19.38], [9.6, 8.32, 20.69], [9.59, 5.1, 20.82], [9.6, 0.59, 21.24], [7.17, 6.94, 21.34], [7.19, 4.49, 22.49], [7.19, 1.31, 22.63], [9.6, 6.34, 23.14], [9.6, 3.12, 23.19], [7.19, 6.95, 24.43], [9.6, 0.73, 24.46], [5.99, 8.56, 3.78], [3.6, 8.56, 3.79], [1.19, 2.82, 5.73], [3.59, 2.82, 5.73], [3.58, 6.65, 7.61], [5.98, 6.65, 7.6], [3.57, 0.92, 9.55], [1.18, 0.9, 9.54], [3.63, 4.74, 11.3], [5.96, 8.43, 13.34], [3.57, 8.45, 13.36], [3.38, 4.71, 15.27], [1.2, 0.9, 17.12], [3.59, 0.94, 17.12], [5.98, 6.65, 19.03], [3.58, 6.66, 19.03], [3.6, 2.84, 20.94], [1.2, 2.83, 20.98], [3.61, 8.57, 22.91], [5.99, 8.57, 22.9], [10.79, 8.56, 3.79], [8.4, 8.56, 3.79], [5.99, 2.82, 5.72], [8.39, 2.82, 5.74], [8.39, 6.63, 7.62], [10.78, 6.64, 7.62], [8.38, 0.9, 9.53], [5.98, 0.91, 9.54], [8.27, 4.7, 11.44], [5.97, 4.73, 11.32], [10.78, 8.46, 13.34], [8.36, 8.44, 13.33], [6.17, 4.72, 15.27], [9.55, 4.8, 15.81], [5.98, 0.92, 17.1], [8.37, 0.88, 17.11], [10.8, 6.7, 19.15], [8.37, 6.7, 19.16], [8.39, 2.82, 20.99], [5.99, 2.84, 20.94], [8.4, 8.58, 22.92], [10.8, 8.58, 22.93], [1.2, 4.72, 11.47]]}, "notes_on_the_results": {"doubts": ["For Pd in place of Cu, with one Cu vacancy, at the boundary: its route along [001] passes a form with an atom on another element's site, and such routes weren't sought systematically.", "For Pd in place of Cu, with one Cu vacancy, in the perfect crystal: its route in any direction passes a form with an atom on another element's site, and such routes weren't sought systematically."]}, "run_times": ["search for forms and paths on the learned potential PET-MAD (167 atoms): 5,893 s on 16 vCPUs (Intel Xeon).", "r²SCAN relaxations of forms, paths and saddles in the DFT code, 23 runs (167 atoms): 10 to 205 s each on one H100.", "force constants on the learned potential PET-MAD, from which DFT's optimiser starts, 18 runs (167 atoms): 59 to 317 s each on 8 vCPUs (AMD EPYC, Intel Xeon).", "search for forms and paths on the learned potential PET-MAD, 12 runs (95 to 167 atoms): 2 to 2,648 s each on 8 vCPUs (AMD EPYC, Intel Xeon).", "r²SCAN single point, with a search for lower electronic states, in the DFT code, 17 runs (167 to 168 atoms): 29 to 50 s each on one H100.", "PBEsol stresses of the perfect crystal, for its lattice, in the DFT code (6 atoms): 51 s on 16 vCPUs (AMD EPYC).", "PBEsol single point, with a search for lower electronic states, in the DFT code, 6 runs (167 to 168 atoms): 17 to 21 s each on one H100.", "RPBE stresses of the perfect crystal, for its lattice, in the DFT code (6 atoms): 49 s on 16 vCPUs (AMD EPYC).", "RPBE single point, with a search for lower electronic states, in the DFT code, 6 runs (167 to 168 atoms): 19 to 47 s each on one H100.", "r²SCAN relaxations of forms, paths and saddles in the DFT code, 8 runs (95 atoms): 198 to 485 s each on 8 vCPUs (AMD EPYC 9755).", "r²SCAN single point, with a search for lower electronic states, in the DFT code, 8 runs (95 to 96 atoms): 247 to 554 s each on 8 vCPUs (AMD EPYC, AMD EPYC 9755).", "PBEsol single point, with a search for lower electronic states, in the DFT code, 3 runs (95 to 96 atoms): 120 to 208 s each on 8 vCPUs (AMD EPYC, AMD EPYC 9755).", "RPBE single point, with a search for lower electronic states, in the DFT code, 3 runs (95 to 96 atoms): 129 to 166 s each on 8 vCPUs (AMD EPYC, AMD EPYC 9755)."]}